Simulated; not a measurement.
{"formula": "Rb3Cu3As2", "space_group": "R-3m", "property": "effective masses", "method": {"name": "r²SCAN+rVV10 without spin–orbit coupling or phonons, as the bare bands' conductivity masses, averaged over each edge's carriers at 300 K", "program": "The DFT code and BoltzTraP2 26.3.1", "known_error": "In our tests against HSE06 with spin–orbit coupling, r²SCAN's mean masses were 8% off for the electrons of 12 semiconductors and 13% off for the holes of nine, which were mostly too light."}, "notes": ["A carrier's mass is the harmonic mean over directions.", "The distance to the next band is the least at one k-point, among the states within 0.1 eV of the edge.", "Coordinates of k are in the reciprocal axes of the conventional cell.", "The remaining notes are on the crystal's structure and ground state.", "The gap in r²SCAN+rVV10 is typically 20 to 30% too narrow, by our tests."], "values": {"electron_mass_mₑ": 0.44, "electron_masses_by_direction_mₑ": {"in the ab plane": 0.41, "along c": 0.53}, "electron_density_of_states_mass_mₑ": 1.0, "effective_density_of_conduction_states_at_300_K_per_cm3": 2.6e+19, "conduction_bottom_at": "zone-boundary point k = (0, 0.5, 1)", "distance_to_the_next_conduction_band_eV": 0.33, "hole_mass_mₑ": 1.3, "hole_masses_by_direction_mₑ": {"in the ab plane": 1.8, "along c": 0.81}, "hole_density_of_states_mass_mₑ": 4.2, "effective_density_of_valence_states_at_300_K_per_cm3": 2.1e+20, "valence_top_at": "zone-boundary point k = (0, 0.5, 1)", "distance_to_the_next_valence_band_eV": 0.0}, "structure": {"cell": {"a": 5.943, "c": 20.659}, "sites": [["Rb", "3a", 0, 0, 0], ["Rb", "6c", 0, 0, 0.4108], ["Cu", "9d", 0.5, 0, 0.5], ["As", "6c", 0, 0, 0.2429]], "relaxed_in": "r²SCAN+rVV10", "starting_structure": "a calculated one, made by putting other elements into a structure from the Materials Project or the Crystallography Open Database and relaxing it with the learned potential PET-OMat"}, "ground_state": {"method": "r²SCAN+rVV10", "program": "dft", "energy_above_hull_meV_per_atom": 0, "magnetic_order": "none"}, "run_times": {"this_property": ["r²SCAN+rVV10 single point with band energies (8 atoms, 50 k-points, bands at 32 k-points): 11 s on 4 vCPUs (Intel Xeon).", "r²SCAN+rVV10 single point with band energies, 5 runs (8 atoms, 50 k-points): from 5 s (bands at 135 k-points) to 20 s (bands at 320 k-points) on 16 vCPUs, summing to 67 s.", "BoltzTraP2, band interpolation and Boltzmann transport (8 atoms, 6 bands, 595 irreducible k-points): 10 s on 4 vCPUs (AMD EPYC).", "Together these used 19 vCPU-minutes."]}}